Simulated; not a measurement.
{"formula": "KHfS2F", "space_group": "P2_1/m", "property": "point defect", "of": {"defect": "Al on Hf's site"}, "method": {"name": "r²SCAN supercell at one k-point, searched from several starting structures in PBEsol, relaxed in VASP, given its energies by single points in our DFT code, corrected for its size, and set against HSE06's band edges", "program": "VASP 6.6.1 for the supercells' structures, with our DFT code for their energies, our DFT code for the band edges and the permittivity, and pydefect 0.10.1 for the correction", "known_error": "Twenty-four acceptors' levels were 0.26 eV from measured ones on average, and mostly too deep, and localised holes were up to 0.8 eV too deep; formation energies were 0.5 eV off for Schottky and Frenkel pairs, nearly all in halides, and a like calculation of neutral oxygen vacancies was 0.8 eV off. All those tests but the oxygen vacancies' had VASP's energies for the supercells, and not our DFT code's. The cells weren't relaxed again in our DFT code, which would usually change the energies only slightly. A capture's relaxation and emission peak are more sensitive to that."}, "notes": ["Charges from +3 to −1 were calculated, in a supercell of 50 atoms whose images lie 10.3 Å apart. There, at one mean-value k-point, away from Γ, VASP relaxed 19 defect structures with PBEsol, and then, with r²SCAN, the best at each charge that the defect held. A relaxation stops, often at its first step in the second functional, once it is predicted to gain under 4 meV more in the first or 8 meV in the second, and that gain is counted. One that runs out of steps may have up to 50 meV left. The size correction (after Kumagai and Oba) uses a static permittivity of 6 to 27 by axis.", "This Al has no valence electron left to give once the defect's charge is −1, so at +3 the further holes are on the host's atoms. Only the nearest neighbours are listed, so longer bonds may be left out. HSE06 often makes so wide a gap too narrow, by a few tenths of an eV or, in the widest, by over 2 eV, so levels may lie further from one edge or both than is given, and one just inside the true gap may be missed. The edges' error also passes into the formation energies of charged states, and of those with a shallow or localised carrier.", "The remaining notes are on the crystal's structure and ground state.", "The gap in r²SCAN is typically 20 to 30% too narrow, by our tests."], "values": {"host_band_gap_eV": 2.75, "stable_charges": null, "transition_levels": [{"charges": "+3/0", "above_valence_band_eV": null, "below_conduction_band_eV": null}, {"charges": "0/-1", "above_valence_band_eV": 0.94, "below_conduction_band_eV": 1.81, "kind": "hole localised at the defect"}], "formation_energy_with_fermi_level_at_valence_band_top_eV": {"+3": null, "+2": 0.24, "+1": null, "0": 1.52, "-1": 2.45}, "formation_energy_with_fermi_level_in_mid_gap_eV": 1.08, "growth_for_these_energies": {"favours_the_defect": "most", "chemical_potentials_from_elements_at_0_K_eV": {"Al": -3.66, "Hf": -5.57}, "in_equilibrium_with": ["solid K₂Hf₃S₇ from our own calculations", "solid K₂HfS₂F₂ from our own calculations", "solid KAlF₄ from the Materials Project", "solid K₂HfS₄ (structure by analogy)"]}, "unpaired_electrons": {"+3": null, "0": 1, "-1": 0}, "capture_of_a_carrier": {"charge_before": 0, "captures": "electron", "zero_phonon_line_eV": 1.81, "relaxation_energy_eV": 0.9, "mean_phonon_energy_meV": 29, "huang_rhys_factor": 31.5, "classical_barrier_to_nonradiative_capture_eV": 0.23, "emission_peak_if_radiative_eV": 0.91, "emission_width_at_300_K_eV": 0.53}}, "structure": {"cell": {"a": 7.565, "b": 3.702, "c": 8.61, "beta": 107.87}, "sites": [["K", "2e", 0.203, 0.25, 0.3039], ["Hf", "2e", 0.3259, 0.25, 0.8231], ["S", "2e", 0.657, 0.25, 0.3662], ["S", "2e", 0.6822, 0.25, 0.9657], ["F", "2e", 0.0506, 0.25, 0.7591]], "relaxed_in": "r²SCAN", "starting_structure": "a guess, made by putting other elements into another crystal's structure, and relaxing or resizing it with learned potentials"}, "ground_state": {"method": "r²SCAN", "program": "our DFT code", "energy_above_hull_meV_per_atom": 0, "magnetic_order": "none"}, "notes_on_the_results": {"notes": ["Aligned by the mean electrostatic potential, HSE06's valence-band top lies 0.34 eV below r²SCAN's, and its conduction-band bottom 0.20 eV above r²SCAN's, whose gap is 2.21 eV with the supercell's settings. These values leave out spin–orbit coupling, which hardly changes the ground state's gap. Unless it is said below, a deep level stays put while those edges move, so its depth changes by that edge's shift.", "The formation energies and levels are from single points in our DFT code with r²SCAN, at the same k-point, on the structures that VASP relaxed: the perfect cell's and the defect's at charges of +3, +2, +1, 0 and −1, and also as the trapped hole distorts it. The elements' energies are our DFT code's too, as the chemical potentials are. The structures, the spins, the orbitals that decide which states count and the relaxation that follows a capture are VASP's. So are r²SCAN's own gap and band edges above, and the energy by which the perfect crystal traps a carrier, which therefore compares only roughly with the energies here.", "A charge between +3 and 0 may be stable too. At the level (0/−1) the hole is localised on a single S (one with 1 Al, 1 Hf and 3 K neighbours). Its energy is taken from the orbital that it empties, in the distorted cell with that orbital filled, since r²SCAN would spread it out, and moves with the valence-band top from r²SCAN to HSE06.", "At a charge of −1, it has 1 F at 1.77 Å and 5 S at 2.44 to 2.58 Å, where Hf had 1 F at 1.98 Å and 5 S at 2.50 to 2.61 Å. At a charge of +3, it has 1 F at 1.78 Å and 3 S at 2.17 to 2.31 Å, where Hf had 1 F at 1.98 Å and 5 S at 2.50 to 2.61 Å (of which 2 S are now 3.20 to 3.24 Å away), and lies 0.9 Å off the site, and one S atom has moved 3.5 Å off its site, and two S have formed a bond of 2.08 Å. At a charge of 0 the defect has the localised hole. 76% of its orbital is on one S. The S's bond to Hf, of 2.43 Å, lengthens by 0.25 Å, its bond to Al, of 2.44 Å, lengthens by 0.03 Å, and its 3 bonds to K, of 3.24 to 3.32 Å, lengthen by between 0.09 and 0.13 Å.", "At a charge of +1 it or the atoms near it can rearrange, but the best such structure that was found didn't come out stable: it has 1 F at 1.90 Å and 3 S at 2.21 to 2.24 Å, where Hf had 1 F at 1.98 Å and 5 S at 2.50 to 2.61 Å (of which 2 S are now 3.07 to 3.17 Å away), and lies 0.4 Å off the site, and one S atom has moved 3.5 Å off its site, and two S have formed a bond of 2.07 Å.", "At a charge of 0 the defect can capture an electron from the conduction-band bottom, which frees 1.81 eV. The atoms then move, by 3.8 amu^½ Å in mass-weighted distance, and give 0.90 eV to phonons, so the emission peaks at 0.91 eV. Of that relaxation, 0.29 eV is the correction for the cell's size, mostly for the ions' polarisation beyond it. The motion and its forces are only those within the cell. By the forces that set off that motion, the phonons' mean energy is 29 meV, and so the Huang–Rhys factor is 32. That makes the band 0.38 eV wide at half its height in the cold, and 0.53 eV at 300 K. The two states' parabolas cross 0.23 eV up, which is the classical barrier to capture without light. Any error in HSE06's gap passes into these energies. Stiff modes rule the phonons' mean energy, so the Huang–Rhys factor is a lower bound. In our tests in GaN, this method's emission peaks were 0.15 to 0.9 eV too low.", "By this method a hole also traps itself in the perfect crystal, by 0.26 eV, so no more than the rest of its depth binds it to the defect.", "F₂ is taken as no richer than at 1000 K and 1 bar, and all else is at 0 K. With the Fermi level near enough to the valence-band top, or less than 0.30 eV below the conduction-band bottom, its energy is below zero, so it would form until it had pushed the Fermi level back.", "With two or more holes, this defect may have a lower structure than the search found, since the atoms around it can then bond or move in more ways than were tried. So the values that this is likeliest to change aren't given, and the others are for the structures that were found."]}, "run_times": {"this_property": ["Our DFT code, r²SCAN single point (10 atoms, 36 k-points): 15 s on 4 vCPUs (Intel Xeon).", "Our DFT code, HSE06 single point with band energies (10 atoms, 48 k-points, bands at 2 k-points): 1.9 min on 16 vCPUs (Intel Xeon).", "Our DFT code, r²SCAN single point with band energies (10 atoms, 80 k-points, bands at 4 k-points): 20 s on 4 vCPUs (Intel Xeon).", "Our DFT code, r²SCAN DFPT Γ-point phonons, permittivity and Born charges with their ground state (10 atoms, 72 k-points, further k-points of its own for the field's response): 42 s on 16 vCPUs (AMD EPYC).", "pydefect, finite-size charge corrections, 29 runs: 2 to 4 s each on 4 vCPUs, summing to 64 s.", "Our DFT code, r²SCAN single point, 7 runs (50 atoms, 1 k-point): from 18 s to 93 s (spin-polarised, charged cell) on 4 vCPUs (Intel Xeon), summing to 4.8 min.", "Our DFT code, r²SCAN single point with band energies (10 atoms, 80 k-points, bands at 15 k-points): 25 s on 4 vCPUs (Intel Xeon).", "Its runs, timed or not, include those on the perfect crystal, and any on an element, but not those behind its hull of competing phases."]}}